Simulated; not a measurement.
{"formula": "Sb4O4(SO4)(OH)2", "space_group": "Pca2_1", "property": "refractive index and optical absorption", "method": {"name": "r²SCAN by independent particles, moved to HSE06's gap, without excitons, local fields, phonons or spin–orbit coupling", "program": "dft", "known_error": "In our tests on 54 crystals with direct gaps over 1.2 eV, it missed the refractive index measured below the gap by 3% on average, while Abbe numbers were about a quarter too high, and absorption near the edge was often only half the measured."}, "notes": ["If p, d or f levels of Sb form a band edge, spin–orbit coupling mixes them, which can shrink the spread between polarisations.", "The remaining notes are on the crystal's structure and ground state.", "The gap in r²SCAN is typically 20 to 30% too narrow, by our tests."], "values": {"refractive_index_at_long_wavelengths": 1.93, "electronic_permittivity": 3.72, "refractive_index_at_589_nm": 1.98, "refractive_index_at_589_nm_by_polarisation": {"along a": 1.98, "along b": 2.02, "along c": 1.93}, "birefringence_at_long_wavelengths": 0.08, "birefringence_at_589_nm": 0.092, "abbe_number": 27, "onset_of_direct_absorption_at_1_per_μm_eV": 4.68, "onset_above_band_gap_eV": 0.03, "onset_of_direct_absorption_at_10_per_μm_eV": 5.24, "direct_absorption_at_589_nm_per_μm": 0, "efficiency_of_an_ideal_solar_cell_0.5_μm_thick_by_direct_absorption_percent": 0.0}, "structure": {"cell": {"a": 5.803, "b": 11.307, "c": 15.024}, "sites": [["Sb", "4a", 0.021, 0.1382, 0], ["Sb", "4a", 0.0527, 0.3586, 0.484], ["Sb", "4a", 0.1034, 0.4123, 0.1587], ["Sb", "4a", 0.1543, 0.0928, 0.3188], ["O", "4a", 0.0383, 0.2916, 0.7703], ["O", "4a", 0.0719, 0.0104, 0.8844], ["O", "4a", 0.1162, 0.4904, 0.5861], ["O", "4a", 0.1542, 0.8879, 0.2201], ["O", "4a", 0.1479, 0.7516, 0.8177], ["O", "4a", 0.1848, 0.294, 0.0669], ["O", "4a", 0.2043, 0.1922, 0.428], ["O", "4a", 0.2235, 0.0369, 0.0714], ["O", "4a", 0.2266, 0.698, 0.6636], ["O", "4a", 0.2198, 0.4475, 0.9134], ["H", "4a", 0.1413, 0.3976, 0.8703], ["H", "4a", 0.1385, 0.9846, 0.111], ["S", "4a", 0.1817, 0.7623, 0.2441]], "relaxed_in": "r²SCAN", "starting_structure": "a measured one from the Crystallography Open Database"}, "ground_state": {"method": "r²SCAN", "program": "dft", "energy_above_hull_meV_per_atom": 0, "magnetic_order": "none"}, "notes_on_the_results": {"notes": ["Every transition is moved up by 0.73 eV, which makes the least direct gap 4.65 eV, as in HSE06. That is also its band gap.", "The transition across r²SCAN's least direct gap, at Γ, is allowed: its Kane energy 2|p|²/m is 1.17 eV, as a mean over polarisations (0.00 along a, 3.5 along b and 0.00 along c). That is summed over the 2 transitions within about 0.03 eV of the lowest.", "Some polarisation reaches 1 per μm at 4.65 eV, and at 5.00 eV all of them do, a spread of 0.35 eV. By axis, it is first reached at 5.00 eV along a, 4.65 eV along b and 4.98 eV along c.", "Up to 12 eV, the mean ε₂, smoothed by 0.1 eV, has peaks of 4.6 at 6.7 eV and 5.0 at 8.0 eV.", "The onsets share the error of HSE06's gap. In our tests on crystals other than halides to which it gave 4 to 6 eV, HSE06 missed 14 measured band gaps by 0.4 eV on average, nearly always too narrow, and 28 edges of absorption by as much, either way."]}, "run_times": {"this_property": ["HSE06 single point with band energies (68 atoms, 6 k-points, bands at 6 k-points): 49 s on 32 vCPUs (AMD EPYC).", "r²SCAN single point with independent-particle optics (68 atoms, 16 k-points, 8-point k-mesh for the optics, 463 bands, k·p interpolation between the k-points): 92 s on 16 vCPUs (AMD EPYC).", "r²SCAN single point with independent-particle optics (68 atoms, 16 k-points, 1 k-point for the optics, 118 empty bands): 55 s on 16 vCPUs (AMD EPYC).", "Together these used 65 vCPU-minutes."]}}